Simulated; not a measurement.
{"film": "amorphous InGaZnO₄ of low density (5.53 g/cm³)", "defect": "a proton", "series": "Protons in whole cells of amorphous In–Ga–Zn oxides, from film to film", "method": "Plane-wave PAW DFT in our DFT code, at the one k-point (¼, ¼, ¼) and at the film's own fixed lattice. r²SCAN found the structures, with the middle of a smooth cutoff at 330 eV in the searches and then at 540 eV. HSE06, DD-PBE0 and HISS are single points at those structures, at 510 eV. DD-PBE0 has 1/ε∞ = 0.292 of exact exchange, by the film's calculated ε∞, and HISS is a double range-separated hybrid. An even number of electrons was relaxed without spin, and then tested for a lower magnetic state in r²SCAN, but not in the hybrids. \"HSE06, relaxed\" has each structure converged again in HSE06. The search alone was at the k-point (½, ½, ½). A site is named by the metals about its O in the perfect film. The proton was relaxed from three starts on every O, and from more on the lower ones, with no anneal of the film. The hydride was relaxed in holes throughout the cell, and again about the lowest. A minimum or a hop wasn't kept if its atoms that move over 0.5 Å are 20 or more, and form a chain across the cell, and so join their own images. A glass can relax for good when it's disturbed. So at low or limiting minima the defect was undone and the film relaxed, and any gain of over 0.05 eV was added back there, and at each minimum that is nearer to that film than to the first. That test can miss a gain, so a low site may still owe some of its depth to one. It can also find a gain that a form hadn't taken, which puts that form too high. At −1, H was also searched throughout the cell as a hydroxyl beside two electrons that metals trap, mostly by drawing two metals together as the O between them made way. That search was at (¼, ¼, ¼), and passed over any form whose undoing left the glass itself lower. Each such form has its own correction for images. It had no hops, so how fast it arises is unknown. The table's energies are r²SCAN single points at 540 eV on the search's structures. An O's lowest minimum may also be one that the search for hops came upon, and the low sites were searched hardest. The cell's lowest were relaxed again at 540 eV. A linear fit of ours, of the hybrids' energies to interatomic distances, then picked any further minima of charge +1 that a hybrid might put under the lowest, and up to three of those were converged too. One was passed over if it lay in another relaxed film, or if its own or a neighbour's undoing showed a gain in r²SCAN, or by that fit one of over half its depth in a hybrid. No value is the fit's. A formation energy has the Fermi level at the same method's conduction edge, with the atoms at rest, counts O from ½O₂ and H from ½H₂, and has Kumagai and Oba's correction for a charge's images, as the mean over the cell's converged structures at that charge. The level is the Fermi level at which the lowest forms that were found at the two charges tie, wherever they lie in the cell. It's counted from that edge, so one in the gap is negative. Lengths, charges and harmonic wavenumbers are r²SCAN's. In, Ga and Zn count as bonded to O within 2.65, 2.35 and 2.5 Å, and to H within 2.45, 2.2 and 2.25. A bond to O is broken or made if it passes that by 0.15 Å on both sides.", "film's_making": "The film is modelled by 8 cubic, periodic and stoichiometric cells of 168 atoms, with no surface and no hydrogen of their own. A learned potential cooled each from a melt, at 10 K/ps from 1,900 to 700 K, in a swollen box that it then released, which left it less dense, with wider voids. r²SCAN relaxed the cells to zero pressure, though a cube keeps a shear stress of about 1 GPa, and aged them: it put a vacancy (neutral, and +2) or a proton at each O, or a hydride beside each metal atom, relaxed, undid that and relaxed again, and kept any form that was over 0.04 eV lower with no O–O or metal–metal bond. A wider search can still find lower ones. A sputtered or ALD film isn't made so, and its structure may differ.", "known_errors": "In six cells of different compositions, r²SCAN's search for the proton went on with more starts at every O and about 70% more hops, which lowered the lowest site in one, by 0.06 eV. An anneal by a learned potential, of 32 ps at up to 900 K, then led to a deeper site in two, by 0.12 and 0.18 eV (9 and 15% of the long-range barrier), or in all six, by up to 0.5, if changes that span the cell count. None of those cells was of lowered density. Some of a site's depth in a hybrid may be a gain of the film's that r²SCAN lacks. The remaining tests were of defects at single sites in such films. Forms in five compositions were relaxed again in cells eight times as large, in r²SCAN at the lower cutoff and with no new search. Some bare vacancies then gave their electrons to the band, and fell by 0.4 to 1.5 eV (30% of r²SCAN's gap or more), so the small cell can hold forms that a film wouldn't. They were all three neutral ones whose filled level lay within 0.3 eV of the conduction edge, three of 13 from there to 0.7, and seven of nine at +1 within 0.6, but none of 13 deeper forms. With electrons kept at the defect, 39 levels moved by 0.05 eV (root mean square; 4% of that gap), and 81 formation energies by 0.06, but 20 others, in which more than five atoms move over 0.5 Å, by 0.18 (15%). At the same structures, 16 r²SCAN levels differed in VASP by 0.04 eV, and 40 formation energies by 0.07 (root mean squares; 3 and 5% of the gap). From each method's conduction edge, 29 levels lay on average 0.57 eV higher in r²SCAN than in the RPA with G₀W₀'s edge, and 0.40 higher in HSE06 (19 and 14% of G₀W₀'s gap). DD-PBE0's and HISS's differed from the RPA's by 2 and 5% of it (root mean squares), though their gaps are 17% wider. Those tests were made before the hydroxyl was searched at −1. With about twice the starts its energy stayed within 0.05 eV at 17 of 24 sites, fell at six, by up to 0.3 eV (about 25% of r²SCAN's gap), and rose at one, by 0.4. A site then also starts from the whole cell's other minima, which lowered about one in eight, by a median of 0.3 eV and up to 1.2. Others may be missed by as much. In cells eight times as large, 20 forms with two electrons trapped beside one H were relaxed again too. Five of the nine whose filled level lay over r²SCAN's conduction edge or within 0.3 eV of it gave them to the band, but none of 11 deeper ones. With their electrons kept, their levels moved by 0.05 eV (root mean square; 3% of r²SCAN's gap). With the hydroxyl, 13 r²SCAN levels differed in VASP by 0.02 eV (2% of the gap), and 11 lay on average 0.57 eV over the RPA's, HSE06's 0.36 over, DD-PBE0's 0.04 under and HISS's 0.06 over (19, 12, 1 and 2% of G₀W₀'s gap). The correction for images puts its whole charge at the H, which by a model of two point charges lowers its level by about 0.02 eV.", "lab_check": "We found no measured thermodynamic level or formation energy of this defect in an amorphous film, so those and their trends with composition are unchecked. r²SCAN and HSE06 make H a shallow donor in crystalline ZnO, In₂O₃ and β-Ga₂O₃, as H or muonium is observed to be, while DD-PBE0 and HISS put its (+1/−1) level 0.3 eV under β-Ga₂O₃'s conduction edge. In dense amorphous InGaZnO₄ each method makes the lowest H⁺ stabler than the lowest H⁻ up to the conduction edge, in all eight cells, and in HSE06 no neutral atom was stable at any of 58 sites, as measured carriers and muons imply. A hydroxyl beside two trapped electrons, which was searched after that check, is stabler than the cell's lowest H⁺ at the edge in one of them in DD-PBE0 and HISS, and in none in r²SCAN or HSE06. With no bar set, H⁻'s filled level there (at the 50 or so sites where it stood out from the valence band) was on average 27% shallower in HSE06 than a measured state that grows with H but may be OH's, and 3 to 6% deeper in HISS and DD-PBE0. Five of hydrogen's harmonic wavenumbers in crystalline ZnO and In₂O₃ were 5.3% from measured ones in r²SCAN (root mean square, with the stretches' anharmonicity taken out), which just misses our bar of 5%. HSE06's gap of amorphous InGaZnO₄ is 21% under measured ones, and DD-PBE0's and HISS's are 8 to 9% over.", "cell": {"name": "cell 3", "atoms": "In24 Ga24 Zn24 O96", "side_Å": 13.13, "film's_density_g/cm³": 5.53, "defects_per_cm³": "4e+20"}, "table_in_r²SCAN": {"columns": "the O and its metals; and at its lowest minimum, H's distances to that O and to the next in Å, the furthest move of an atom of the film in Å, and the energy. Energies are in eV, over the table's lowest.", "rows": ["72 In3Ga 0.981 1.78 0.5 1.05", "73 In2Zn 0.977 2.06 0.3 0.38", "74 In2Zn 0.969 2.37 0.6 0.66", "75 InGaZn 0.989 1.79 1.7 0.63", "76 Ga2Zn 0.978 1.98 0.6 0.92", "77 In3Ga 0.990 1.75 0.7 1.09", "78 InZn3 0.973 2.06 0.9 1.03", "79 InGa2 0.979 2.10 0.2 1.21", "80 Ga2Zn 0.999 1.70 1.2 0.48", "81 In4 0.985 1.82 1.1 0.75", "82 InGa2 0.979 2.22 0.7 1.46", "83 In2Zn2 0.974 2.41 0.7 0.93", "84 In3Ga 1.032 1.58 1.0 1.11", "85 InGa2 0.975 2.14 0.2 1.18", "86 Ga2 1.017 1.54 0.5 0.20", "87 In3 0.988 1.98 0.4 1.07", "88 InGaZn 1.026 1.58 0.8 0.71", "89 In3 0.974 2.04 0.3 1.10", "90 In2Ga 0.981 1.89 0.5 1.00", "91 Ga2Zn 1.015 1.59 1.8 0.80", "92 Ga2Zn2 1.006 1.58 1.6 0.66", "93 InZn2 0.990 1.64 1.7 0.00", "94 In2Ga 0.977 2.02 1.2 0.42", "95 Ga2Zn2 0.980 1.93 1.2 0.83", "96 GaZn2 0.969 2.73 1.4 0.71", "97 GaZn2 0.965 2.76 1.6 1.05", "98 GaZn3 0.989 1.86 0.8 1.18", "99 In2Zn 1.055 1.46 1.0 0.47", "100 GaZn2 1.024 1.49 0.6 0.16", "101 Ga2Zn 0.984 1.93 0.3 0.89", "102 InGaZn2 1.009 1.64 1.6 0.52", "103 InGa2 0.981 2.23 1.0 1.15", "104 InGaZn 1.022 1.49 0.5 0.94", "105 In2GaZn 0.971 2.12 1.1 0.62", "106 In2Zn2 0.976 2.34 0.8 1.00", "107 Ga3 1.035 1.51 1.0 0.43", "108 In2Ga 0.988 1.73 0.9 0.56", "109 In3Zn 0.974 2.36 0.7 1.15", "110 In2GaZn 0.968 2.98 0.7 0.76", "111 InGa2 1.052 1.48 0.4 1.27", "112 Ga2Zn 0.977 1.91 1.1 0.61", "113 In3Zn 0.984 1.91 1.3 1.01", "114 GaZn3 0.970 2.73 0.7 1.11", "115 InZn3 0.987 1.74 1.5 0.43", "116 GaZn2 0.968 2.38 0.9 0.18", "117 InGaZn2 0.969 2.46 1.1 1.13", "118 InGaZn2 1.007 1.66 1.0 1.24", "119 In4 0.970 2.53 1.2 1.12", "120 Ga3 1.009 1.67 0.4 0.67", "121 In2Zn2 0.976 2.28 0.6 1.64", "122 InGaZn 0.989 2.01 0.7 0.67", "123 InGa2 1.016 1.61 0.3 1.34", "124 In2Ga 1.035 1.50 0.4 0.89", "125 InGa2 0.973 1.97 1.3 0.81", "126 In2Ga 0.978 2.11 0.4 1.35", "127 GaZn2 0.963 2.97 1.3 0.39", "128 Ga2Zn2 1.038 1.43 0.6 1.47", "129 Ga2Zn3 1.013 1.60 1.5 0.89", "130 In3Zn 0.988 1.84 1.0 1.03", "131 GaZn2 1.027 1.51 0.7 0.49", "132 InGaZn2 1.050 1.48 1.2 0.16", "133 In2Zn2 0.987 1.84 1.1 0.58", "134 In3Ga 1.043 1.47 0.9 1.06", "135 InGaZn 1.024 1.56 1.3 0.53", "136 In3Zn 0.996 1.62 0.7 0.51", "137 InZn3 1.014 1.64 1.1 0.87", "138 InGa2Zn 0.972 1.97 0.7 1.28", "139 In3Zn 1.061 1.45 2.0 0.38", "140 In3Ga 0.973 2.07 0.4 1.49", "141 InGaZn 0.975 2.19 0.4 1.04", "142 In3 0.969 2.33 0.9 0.59", "143 Ga2Zn 1.015 1.69 1.2 1.11", "144 Ga2Zn 0.987 1.92 0.4 1.24", "145 InGaZn 0.970 2.91 1.2 0.75", "146 In2Zn 0.985 1.82 1.0 0.06", "147 InGa2Zn 0.980 1.91 1.5 0.34", "148 InGa2 0.973 2.18 1.4 0.64", "149 In2Ga 1.015 1.62 0.3 1.37", "150 In3Ga 1.024 1.45 1.0 1.35", "151 In3 0.978 1.97 0.4 0.69", "152 In2GaZn 0.985 2.09 0.5 1.36", "153 In3 0.980 1.82 0.6 0.59", "154 InZn2 0.968 2.98 0.9 0.63", "155 In2Ga2 1.055 1.44 0.9 1.08", "156 InGaZn2 0.964 3.12 1.2 0.49", "157 InGa2 1.050 1.46 0.2 0.99", "158 In3Ga 0.980 2.10 1.4 0.98", "159 InGaZn 0.981 2.01 0.9 0.73", "160 GaZn3 0.976 2.15 1.0 1.57", "161 In3 0.974 2.18 1.1 0.76", "162 InGa2 0.979 2.36 0.6 1.30", "163 InGaZn2 0.987 1.89 0.8 0.72", "164 GaZn2 0.989 1.84 0.4 0.62", "165 InGa2 1.020 1.47 1.1 0.55", "166 InGa2Zn 1.001 1.71 0.8 0.84", "167 GaZn2 1.009 1.61 1.0 0.41"], "mean_eV": 0.84, "standard_deviation_eV": 0.36, "mean_by_metals_eV": {"In2Zn": "0.39 at 4 sites", "GaZn2": "0.50 at 8 sites", "InGaZn2": "0.71 at 6 sites", "InGaZn": "0.75 at 8 sites", "InZn3": "0.78 at 3 sites", "In3": "0.80 at 6 sites", "In3Zn": "0.82 at 5 sites", "InGa2Zn": "0.82 at 3 sites", "Ga2Zn": "0.86 at 7 sites", "In2GaZn": "0.91 at 3 sites", "In2Ga": "0.93 at 6 sites", "Ga2Zn2": "0.99 at 3 sites", "In2Zn2": "1.04 at 4 sites", "InGa2": "1.08 at 11 sites", "In3Ga": "1.16 at 7 sites", "GaZn3": "1.28 at 3 sites"}}, "cell's_gap_eV": {"r²SCAN": 1.5, "HSE06": 2.61, "DD-PBE0": 3.72, "HISS": 3.56, "HSE06, relaxed": 2.78}, "lowest_at_charge_+1": [{"site": "O 93 (InZn2)", "its_metals_in_the_perfect_film_(and_how_many_O_each_has)": "Zn at 1.84 Å (4 O), Zn at 1.87 Å (4 O), In at 2.11 Å (5 O)", "hydrogen_is": "a hydroxyl", "hydrogen": [{"nearest_O_Å": 0.989, "next_O_Å": 1.64, "between_those_O_Å": 2.61, "nearest_O's_metals": "Zn at 1.88 Å (4 O), Zn at 1.93 Å (4 O)", "Bader_charge_e": 0.63}], "H's_wavenumbers_cm⁻¹": [3199, 1163, 880], "film's_change": {"furthest_move": "O by 1.68 Å", "move_over_0.5_Å": "6 O, 3 Zn and 2 In", "bonds_broken": "3 In–O and 1 Zn–O", "bonds_made": "1 In–O and 3 Zn–O"}, "atoms_within_3.5_Å_xyz": "H 0.00 0.00 0.00; O -0.29 -0.84 0.44; O 0.63 1.10 -1.05; Zn 1.13 -2.03 0.76; Zn -1.79 -1.66 -0.45; Zn 2.41 0.12 -1.16; O -1.49 -1.03 -2.43; O 2.88 -0.84 0.48; In 0.18 0.46 -3.11; O -3.21 -0.26 -0.23; Ga 0.84 2.87 -1.54; O 1.86 -0.97 -2.77", "formation_energy_eV": {"r²SCAN": -1.19, "HSE06": -0.92, "DD-PBE0": -0.45, "HISS": -0.48, "HSE06, relaxed": -0.86}}, {"site": "O 93 (InZn2)", "its_metals_in_the_perfect_film_(and_how_many_O_each_has)": "Zn at 1.84 Å (4 O), Zn at 1.87 Å (4 O), In at 2.11 Å (5 O)", "hydrogen_is": "a hydroxyl", "hydrogen": [{"nearest_O_Å": 0.981, "next_O_Å": 1.79, "between_those_O_Å": 2.71, "nearest_O's_metals": "Zn at 1.92 Å (4 O), Zn at 1.92 Å (4 O)", "Bader_charge_e": 0.62}], "H's_wavenumbers_cm⁻¹": [3405, 1065, 799], "film's_change": {"furthest_move": "O by 1.61 Å", "move_over_0.5_Å": "5 O, 5 Zn and 1 In", "bonds_broken": "3 In–O and 5 Zn–O", "bonds_made": "2 In–O and 4 Zn–O"}, "atoms_within_3.5_Å_xyz": "H 0.00 0.00 0.00; O -0.14 -0.87 0.44; O -0.38 1.30 -1.18; Zn -1.76 -1.54 -0.34; Zn 1.25 -2.19 0.27; O 2.90 -0.83 0.36; O -1.57 -0.98 -2.42; Zn 2.77 -0.21 -1.48; O -3.21 -0.17 -0.13; In 0.05 0.55 -3.19; In -2.53 0.90 -1.84; Ga 0.50 2.89 -1.46; O 1.71 -0.89 -2.88", "formation_energy_eV": {"r²SCAN": -1.13, "HSE06": -0.97, "DD-PBE0": -0.52, "HISS": -0.69, "HSE06, relaxed": -0.97}}, {"site": "O 93 (InZn2)", "its_metals_in_the_perfect_film_(and_how_many_O_each_has)": "Zn at 1.84 Å (4 O), Zn at 1.87 Å (4 O), In at 2.11 Å (5 O)", "hydrogen_is": "a hydroxyl", "hydrogen": [{"nearest_O_Å": 1.02, "next_O_Å": 1.58, "between_those_O_Å": 2.59, "nearest_O's_metals": "Zn at 1.92 Å (4 O), Zn at 2.03 Å (5 O), In at 2.29 Å (5 O)", "Bader_charge_e": 0.64}], "H's_wavenumbers_cm⁻¹": [2678, 1200, 1128], "film's_change": {"furthest_move": "Zn by 1.26 Å", "move_over_0.5_Å": "3 Zn and 1 O", "bonds_broken": "3 Zn–O", "bonds_made": "4 Zn–O"}, "atoms_within_3.5_Å_xyz": "H 0.00 0.00 0.00; O 0.02 0.07 -1.02; O 0.19 -0.32 1.53; Zn 1.96 -0.46 -1.30; Zn -0.77 1.67 -1.73; In -0.82 -1.91 -1.78; O 2.10 -1.83 0.11; Ga 1.92 -1.05 1.75; O -2.01 -1.95 -0.15; In -1.47 -1.61 1.84; Zn -0.55 1.11 2.63; O 3.10 1.27 -0.76; O 1.11 -1.72 -2.82", "formation_energy_eV": {"r²SCAN": -1.12, "HSE06": -1.04, "DD-PBE0": -0.62, "HISS": -0.8, "HSE06, relaxed": -0.97}}], "lowest_H⁻_at_charge_−1,_from_171_starts": [{"hydrogen_is": "H on metal", "hydrogen": [{"nearest_O_Å": 2.625, "its_metals": "Zn at 1.64 Å (4 O), Ga at 2.05 Å (4 O)", "Bader_charge_e": -0.44}], "H's_wavenumbers_cm⁻¹": [1373, 773, 644], "film's_change": {"furthest_move": "Zn by 0.62 Å", "move_over_0.5_Å": "1 Zn", "bonds_broken": "1 Zn–O"}, "atoms_within_3.5_Å_xyz": "H 0.00 0.00 0.00; Zn -0.16 -1.24 1.07; Ga -0.23 1.97 -0.53; O -1.92 1.77 0.22; O 1.62 2.15 -0.38; O 0.26 1.66 2.19; O 0.98 -2.57 -0.65; Zn -2.65 0.40 1.32; O 1.68 -0.19 -2.49; O -1.62 -0.69 2.52; O -0.58 1.82 -2.45; In 2.96 0.38 -1.00; O 3.00 0.12 1.10; Zn 0.71 -1.89 -2.48; O -3.13 -1.09 0.01; O -1.24 -2.96 1.03; O 0.85 -1.69 2.84; In 2.28 1.93 1.72", "formation_energy_eV": {"r²SCAN": 0.69, "HSE06": 0.55, "DD-PBE0": 0.09, "HISS": 0.21, "HSE06, relaxed": 0.54}}, {"hydrogen_is": "H on metal", "hydrogen": [{"nearest_O_Å": 2.617, "its_metals": "Zn at 1.65 Å (4 O), Ga at 2.04 Å (4 O)", "Bader_charge_e": -0.44}], "H's_wavenumbers_cm⁻¹": [1356, 781, 651], "film's_change": {"furthest_move": "Zn by 0.50 Å"}, "atoms_within_3.5_Å_xyz": "H 0.00 0.00 0.00; Zn -0.14 -1.24 1.08; Ga -0.22 1.95 -0.54; O -1.92 1.77 0.21; O 1.62 2.13 -0.40; O 0.27 1.64 2.19; O 0.98 -2.57 -0.62; Zn -2.63 0.39 1.31; O 1.69 -0.22 -2.50; O -1.61 -0.69 2.52; O -0.58 1.80 -2.46; In 2.98 0.36 -1.01; O 2.99 0.08 1.08; Zn 0.70 -1.91 -2.47; O -3.11 -1.09 0.01; O -1.23 -2.96 1.04; In 2.28 1.90 1.69; O 0.86 -1.69 2.85", "formation_energy_eV": {"r²SCAN": 0.7, "HSE06": 0.6, "DD-PBE0": 0.14, "HISS": 0.28, "HSE06, relaxed": 0.54}, "notes": ["Converging it again in HSE06 moved an atom by 0.7 Å, to another structure, whose energy is the one given."]}], "level_(+1/−1)_with_H⁻_alone_at_−1,_from_the_conduction_edge_eV": {"r²SCAN": 0.94, "HSE06": 0.8, "DD-PBE0": 0.36, "HISS": 0.51, "HSE06, relaxed": 0.76}, "methods_agree_on_its_sign": true, "lowest_hydroxyls_beside_two_trapped_electrons_at_charge_−1,_from_367_starts": [{"hydrogen_is": "a hydroxyl", "hydrogen": [{"nearest_O_Å": 0.964, "next_O_Å": 2.25, "between_those_O_Å": 2.83, "nearest_O's_metals": "Zn at 1.94 Å (4 O), Ga at 2.02 Å (5 O)", "Bader_charge_e": 0.56}], "trapped_electrons": {"of_the_highest_filled_level": "In with 4 O has 24% (and gains 0.76 e), In with 4 O has 12% (and gains 0.37 e)", "closest_of_those_metals": "In–In at 2.77 Å, against 3.13 in the perfect film"}, "H's_wavenumbers_cm⁻¹": [3763, 895, 486], "film's_change": {"furthest_move": "O by 2.97 Å", "move_over_0.5_Å": "3 O and 1 Zn", "bonds_broken": "4 In–O and 2 Zn–O", "bonds_made": "2 Ga–O and 2 Zn–O"}, "atoms_within_3.5_Å_xyz": "H 0.00 0.00 0.00; O -0.04 0.48 0.83; O 0.74 -2.12 0.05; O 1.45 0.31 -1.74; Zn 0.56 -1.43 -1.80; Zn -0.50 -0.86 2.15; Ga -0.42 2.43 0.47; O -0.78 2.32 -1.48; In 2.69 1.02 -0.29; Ga 0.11 1.23 -2.66; O -0.90 -0.34 -2.78; O 1.49 2.65 0.51; O -2.15 2.32 1.19; O -3.28 -0.53 0.87; Zn 2.62 -2.20 0.51", "formation_energy_eV": {"r²SCAN": 0.21, "HSE06": -0.04, "DD-PBE0": -0.45, "HISS": -0.18, "HSE06, relaxed": -0.04}, "notes": ["The film doesn't go back once this form is undone, but in r²SCAN stays 1.77 eV over where it began, which could hide a gain of its own."]}, {"hydrogen_is": "a hydroxyl", "hydrogen": [{"nearest_O_Å": 0.979, "next_O_Å": 1.89, "between_those_O_Å": 2.83, "nearest_O's_metals": "Zn at 2.00 Å (4 O), Zn at 2.02 Å (3 O), In at 2.43 Å (6 O)", "Bader_charge_e": 0.59}], "trapped_electrons": {"of_the_highest_filled_level": "Zn with 3 O has 20% (and gains 0.50 e), Zn with 3 O has 18% (and gains 0.38 e)", "closest_of_those_metals": "Zn–Zn at 2.44 Å, against 3.24 in the perfect film"}, "H's_wavenumbers_cm⁻¹": [3437, 1026, 853], "film's_change": {"furthest_move": "Zn by 1.44 Å", "move_over_0.5_Å": "5 Zn, 1 In and 2 O", "bonds_broken": "2 In–O, 1 Ga–O and 5 Zn–O", "bonds_made": "2 In–O and 3 Zn–O"}, "atoms_within_3.5_Å_xyz": "H 0.00 0.00 0.00; O 0.33 -0.68 -0.63; O -0.71 0.78 1.56; Zn -1.07 -2.11 -0.70; Ga -2.44 0.56 0.65; Zn 0.94 -0.01 -2.44; O 1.57 -1.00 1.90; O -2.27 -1.31 0.52; Ga -0.04 -0.61 2.65; In 2.64 0.44 0.86; O -2.27 1.55 -0.89; In 1.63 -2.50 0.32; O 2.63 1.77 -0.74; Zn 0.03 2.54 2.11", "formation_energy_eV": {"r²SCAN": 0.3, "HSE06": 0.19, "DD-PBE0": -0.18, "HISS": 0.06, "HSE06, relaxed": 0.15}, "notes": ["Here, in r²SCAN, HSE06, HISS and relaxed HSE06, the highest filled level lies over the conduction edge or within 0.3 eV of it, so in a larger cell the band may take its electrons.", "The film doesn't go back once this form is undone, but in r²SCAN stays 0.24 eV over where it began, which could hide a gain of its own."]}, {"hydrogen_is": "a hydroxyl", "hydrogen": [{"nearest_O_Å": 0.997, "next_O_Å": 1.66, "between_those_O_Å": 2.59, "nearest_O's_metals": "Ga at 1.86 Å (4 O), In at 2.17 Å (5 O)", "Bader_charge_e": 0.62}], "trapped_electrons": {"of_the_highest_filled_level": "In with 4 O has 16% (and gains 0.57 e), In with 4 O has 13% (and gains 0.47 e), Zn with 3 O has 8% (and gains 0.17 e)", "closest_of_those_metals": "In–In at 2.73 Å, against 3.15 in the perfect film"}, "H's_wavenumbers_cm⁻¹": [3064, 1179, 955], "film's_change": {"furthest_move": "O by 2.34 Å", "move_over_0.5_Å": "4 O, 1 Zn, 1 In and 1 Ga", "bonds_broken": "2 In–O, 1 Ga–O and 3 Zn–O", "bonds_made": "1 In–O, 1 Ga–O and 2 Zn–O"}, "atoms_within_3.5_Å_xyz": "H 0.00 0.00 0.00; O -0.06 -0.01 1.00; O 0.61 0.53 -1.45; Ga -1.54 -0.93 1.63; In 0.09 2.09 1.51; In 2.50 0.58 -0.50; O -1.39 2.27 -0.12; Ga -0.40 2.15 -1.76; O -2.18 -1.85 0.16; O 2.70 -1.16 0.63; Zn -0.86 -2.69 -1.03; O 1.96 2.41 0.71; Zn 1.27 -0.51 -3.03; O 0.83 -2.67 -1.93; Zn -3.14 1.34 0.21", "formation_energy_eV": {"r²SCAN": 0.33, "HSE06": 0.22, "DD-PBE0": -0.15, "HISS": 0.2, "HSE06, relaxed": 0.2}, "notes": ["The film doesn't go back once this form is undone, but in r²SCAN stays 1.38 eV over where it began, which could hide a gain of its own."]}], "that_level_with_the_lower_of_H⁻_and_a_hydroxyl_beside_two_trapped_electrons_eV": {"r²SCAN": 0.7, "HSE06": 0.5, "DD-PBE0": 0.09, "HISS": 0.31, "HSE06, relaxed": 0.47}, "methods_agree_on_that_one's_sign": true, "notes": ["The defect was undone at 100 minima of charge +1, and the film gained under 0.05 eV at each.", "At 540 eV, 1 of the search's low minima became the same structure as another, which is counted once."], "run_times": ["rough r²SCAN relaxations of a search, in our DFT code, 173 runs (168 to 169 atoms): 125 to 4,013 s each on 4 vCPUs (AMD EPYC, Intel Xeon).", "r²SCAN single points at the search's sites, with the search for lower states, in our DFT code, 4 runs (169 atoms): 87 to 132 s each on one H200.", "r²SCAN relaxation and single point, in our DFT code, 10 runs (169 atoms): 13 to 21 s each on one H200.", "single points in HSE06, DD-PBE0, HISS, with the search for lower states, in our DFT code, 21 runs (168 to 169 atoms): 38 to 60 s each on one H200.", "HSE06 relaxation and single point, in our DFT code, 11 runs (168 to 169 atoms): 22 to 32 s each on one H200.", "r²SCAN relaxation and single point, in our DFT code, 7 runs (168 to 169 atoms): 172 to 346 s each on 8 vCPUs (AMD EPYC, Intel Xeon).", "rough r²SCAN relaxations of a search, in our DFT code (168 atoms): 63 s on 8 vCPUs (AMD EPYC).", "single points in r²SCAN, HSE06, DD-PBE0, HISS, with the search for lower states, in our DFT code (168 atoms): 135 s on one H200.", "single points in HSE06, with the search for lower states, in our DFT code (168 atoms): 38 s on one H200.", "the whole cell's rough r²SCAN force constants, by finite differences, in our DFT code, 17 runs (169 atoms): 114 to 160 s each on one H200.", "r²SCAN saddle search and single point, in our DFT code, 10 runs (169 atoms): 13 to 21 s each on one H200.", "HSE06 saddle search and single point, in our DFT code, 10 runs (169 atoms): 28 to 39 s each on one H200.", "the molecule H₂ in each method, in our DFT code (2 atoms): 53 s on one H200.", "r²SCAN saddle search and single point, in our DFT code, 5 runs (169 atoms): 235 to 935 s each on 8 vCPUs (AMD EPYC, Intel Xeon).", "single points in HSE06, DD-PBE0, HISS, with the search for lower states, in our DFT code, 8 runs (169 atoms): 39 to 58 s each on one H100.", "HSE06 saddle search and single point, in our DFT code, 4 runs (169 atoms): 33 to 40 s each on one H100.", "the whole cell's rough r²SCAN force constants, by finite differences, in our DFT code, 5 runs (169 atoms): 137 to 173 s each on one H100.", "r²SCAN force constants by finite differences, in our DFT code, 9 runs (169 atoms): 10 to 18 s each on one H200.", "HSE06 relaxation and single point, in our DFT code, 3 runs (169 atoms): 25 to 35 s each on one H100.", "r²SCAN force constants by finite differences, in our DFT code, 3 runs (169 atoms): 378 to 597 s each on 8 vCPUs (AMD EPYC, Intel Xeon)."]}